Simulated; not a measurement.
{"formula": "Ag2HgSnS4", "space_group": "Pmn2_1", "property": "orbital make-up of the electronic states", "method": {"name": "r²SCAN+rVV10, with Löwdin's projections of the states", "program": "our DFT code", "known_error": "In our tests on 61 crystals, our DFT code and VASP agreed within 0.05 eV on a centre and 1 point on a share nine times in ten, but another choice of orbitals often changes a share by 10 to 60% of itself, and typically moves a centre by 0.1 eV, or by 0.3 for an early metal's d and 0.7 for a metal's p."}, "notes": ["Our DFT code projects the states on free atoms' orbitals, made orthogonal by Löwdin's method, and our own script averages over energy, so counts and shares are approximate.", "A shell's centre is the mean energy of the middle 80% of its filled states, over all its element's atoms, and its marks are the means around their 10% and 90% points. Its count includes its share of the bonds, so a formally empty shell has one too.", "Energies are from the valence-band top, and states are counted down to −12 eV, or −17 for Hg 5d, Sn 5s, Sn 5p and S 3p. A shell may have gaps between its marks, so its centre is a mean and needn't be a level. Weight in a distant band can pull a mark far out, and the centre too.", "The shares of the highest filled and the lowest empty state are means over any states that are degenerate with them. Those within 0.3 eV can differ, since a flatter band nearby can outweigh that state.", "These states are calculated without spin–orbit coupling, which would split Hg 5d and Sn 5p.", "The remaining notes are on the crystal's structure and ground state.", "The ground state's two gaps alone don't show whether spin–orbit coupling has inverted the bands.", "r²SCAN+rVV10 puts Cu's and Ag's filled d levels too high, so such a compound's gap is typically 0.6 to 1.1 eV too narrow, and can close."], "caution": "Some of these results are doubtful; see the notes after them.", "structure": {"cell": {"a": 8.003, "b": 7.174, "c": 6.772}, "sites": [["Ag", "4b", 0.2545, 0.1692, 0], ["Hg", "2a", 0, 0.647, 0.0154], ["Sn", "2a", 0, 0.3323, 0.5142], ["S", "2a", 0, 0.3208, 0.158], ["S", "2a", 0, 0.6474, 0.6361], ["S", "4b", 0.243, 0.1636, 0.6296]], "relaxed_in": "r²SCAN+rVV10", "starting_structure": "a calculated one from the Materials Project"}, "values": {"filled_shells": {"Ag 4d": {"electrons_per_atom": 9.8, "centre_eV": -3.13, "lower_mark_eV": -4.4, "upper_mark_eV": -1.2}, "Hg 5d": {"electrons_per_atom": 10.0, "centre_eV": -6.8, "lower_mark_eV": -7.2, "upper_mark_eV": -5.1}, "Sn 5s": {"electrons_per_atom": 1.2, "centre_eV": -8.97, "lower_mark_eV": -14.0, "upper_mark_eV": -5.1}, "Sn 5p": {"electrons_per_atom": 2.0, "centre_eV": null, "lower_mark_eV": null, "upper_mark_eV": -2.0}, "S 3p": {"electrons_per_atom": 4.8, "centre_eV": -3.14, "lower_mark_eV": -6.1, "upper_mark_eV": -0.8}}, "shares_within_0.3_eV_of_the_valence_band_top_percent": {"S 3p": 67, "Ag 4d": 28, "Hg 5d": 2, "Sn 5p": 1, "the rest": 2}, "shares_within_0.3_eV_of_the_conduction_band_bottom_percent": {"S 3p": 24, "Sn 5s": 13, "Ag 4d": 3, "the rest": 59}, "shares_of_the_highest_filled_state_percent": {"S 3p": 70, "Ag 4d": 27, "Hg 5d": 2, "the rest": 1}, "shares_of_the_lowest_empty_state_percent": {"S 3p": 14, "Sn 5s": 14, "Ag 4d": 2, "the rest": 69}}, "ground_state": {"method": "r²SCAN+rVV10", "program": "our DFT code", "energy_above_hull_meV_per_atom": 17, "magnetic_order": "none"}, "notes_on_the_results": {"notes": ["Part of Sn 5p lies far down, among the s bands, which pull its lower mark down to −13.2 eV, and can pull its centre too, which comes out at −6.32 eV, so neither is given as a value.", "At the conduction-band bottom the band is so light that few k-points lie near it, so the shares within 0.3 eV of it may be off by 10 points.", "The rest of the states lies in shells that aren't named, such as most elements' outer s, or in no orbital, as between the atoms. At the conduction-band bottom it is so large that the named shells are a poor description. Most metals' empty p shells aren't projected on, so their neighbours' counts and shares take in part of that weight."]}, "run_times": {"this_property": ["Our DFT code, r²SCAN+rVV10 single point with density of states (16 atoms, 80 k-points, 448-point k-mesh for the density of states): 58 s on 16 vCPUs (AMD EPYC)."]}}